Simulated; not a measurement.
{"formula": "ZnMnP2O7", "space_group": "P2_1/c", "property": "altermagnetism and spin splitting", "method": {"name": "r²SCAN+U (U = 1.7 eV on Mn)", "program": "dft", "known_error": "Its classing of a given order agreed with a second analysis for all 137 antiferromagnets in our tests, and r²SCAN overstated the largest splitting by 40% in the one metal that we set against photoemission (Yang et al., arXiv:2405.12575)."}, "notes": ["These values belong to the calculated collinear order, which may well not be the real one, and another order would have others.", "The remaining notes are on the crystal's structure and ground state.", "In our tests on oxides of divalent Mn or Ni, the gap in r²SCAN with a U was mostly too narrow, by up to 1.8 eV.", "r²SCAN+U can choose the wrong magnetic order, or give one to a crystal that really has none."], "caution": "Some of these results are doubtful; see the notes after them.", "structure": {"cell": {"a": 7.05, "b": 8.489, "c": 9.085, "beta": 112.68}, "sites": [["Zn", "4e", 0.1975, 0.0603, 0.3154], ["Mn", "4e", 0.2637, 0.068, 0.8946], ["P", "4e", 0.0315, 0.7199, 0.9682], ["P", "4e", 0.4356, 0.7362, 0.2549], ["O", "4e", 0.0115, 0.0887, 0.6547], ["O", "4e", 0.0445, 0.6182, 0.3985], ["O", "4e", 0.1235, 0.2248, 0.4519], ["O", "4e", 0.2494, 0.6728, 0.0983], ["O", "4e", 0.3817, 0.24, 0.296], ["O", "4e", 0.3809, 0.6047, 0.7987], ["O", "4e", 0.466, 0.61, 0.3813]], "relaxed_in": "r²SCAN+U (U = 1.7 eV on Mn)", "starting_structure": "a calculated one from the Materials Project"}, "values": {"is_altermagnet": true, "largest_spin_moment_within_a_sphere_μB": 4.24, "wave_type": "d", "mean_splitting_in_the_top_1_eV_of_filled_states_eV": 0.005, "mean_splitting_in_the_bottom_1_eV_of_empty_states_eV": 0.006, "largest_splitting_in_those_filled_states_eV": 0.026, "is_clearly_below_other_sorts_of_order": false, "best_other_order_less_best_altermagnet_meV_per_magnetic_atom": -0.1}, "ground_state": {"method": "r²SCAN+U", "program": "dft", "energy_above_hull_meV_per_atom": 0, "magnetic_order": "antiferromagnetic"}, "notes_on_the_results": {"notes": ["In the calculated order, spins are parallel out to 4.93 Å, and opposed in all of the Mn–Mn pairs at 5.49 Å and in all at 5.59 Å. The real crystal's pattern can be another.", "It is an altermagnet, of d-wave type. No translation or inversion takes one spin's atoms to the other's, but a twofold screw rotation does. So the two spins' bands are split, with a sign that changes across two surfaces through Γ. Of the orders that were searched, the best that isn't an altermagnet lies within 0.5 meV per Mn of it, which is too close to rank. That compares the best order of each sort on the structure and k-points of the search's rougher runs, and so leaves out what each gains by relaxing. An order that alternates from cell to cell is no altermagnet. For each of the 7 distinct ways to double the cell, the one that is most like this order was also run, with no atom moved from this order's own relaxed structure. The lowest of those, which alternates across the (100) planes, lies within 0.5 meV per Mn of it, which is too close to rank. The energy that is given for the best other order counts the lowest of the doubled cells too.", "The splittings leave out spin–orbit coupling, and are between each band and the same band of the other spin at its k-point. A mean splitting is over a mesh of 251 k-points that is skewed to keep off the planes where symmetry allows no splitting. The largest splitting found in the top 1 eV of the filled states is 0.026 eV, between −0.53 and −0.50 eV from the valence top, at a point near k = (0.12, 0.27, 0.15). Bands are paired in order of energy, which understates a splitting where they cross. Here k is in the reciprocal axes of the conventional cell."]}, "run_times": {"this_property": ["r²SCAN+U single point with band energies (44 atoms, 72 k-points, bands at 125 k-points, spin-polarised): 2.0 min on 16 vCPUs (AMD EPYC).", "r²SCAN+U single point, 8 runs (spin-polarised): from 38 s to 79 s (both of those: 88 atoms, 24 k-points) on 16 vCPUs (AMD EPYC), summing to 6.9 min.", "Together these used 2.4 vCPU-hours."]}}